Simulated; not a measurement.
{"formula": "Mg10Ag3Au3", "space_group": "P-62m", "property": "Bader charges", "method": {"name": "r²SCAN, with Bader's analysis of the density", "program": "our DFT code", "known_error": "In our tests on over 100 crystals, our DFT code's and VASP's mean charges of an element differed by 0.01 e in the median, and by about 0.3 e at most, in perchlorates, where our DFT code's match a calculation with all the electrons."}, "notes": ["Sites are numbered by element in the order of the structure's list, and are given only where an element's atoms differ by 0.05 e or more.", "A Bader charge is not an oxidation state: in a salt it's usually smaller, and in an alloy it also counts how the atoms share the space.", "Our own script averages the atoms' charges, and gives any maximum of the density on a bond between two like atoms of a non-metal or metalloid to those atoms.", "Electrons between the atoms, as in an electride, count as an atom's unless the density has a maximum there.", "The values leave out spin–orbit coupling."], "values": {"mean_charges_e": {"Mg": 1.5, "Ag": -2.25, "Au": -2.75}, "charges_of_unlike_sites_e": {"Mg1": 1.46, "Mg2": 1.51, "Mg3": 1.53}, "mean_basin_volumes_Å3": {"Mg": 7.3, "Ag": 37.7, "Au": 41.2}}, "structure": {"cell": {"a": 8.008, "c": 5.576}, "sites": [["Mg", "3f", 0.2479, 0, 0], ["Mg", "3g", 0.7471, 0, 0.5], ["Mg", "4h", "1/3", "2/3", 0.2534], ["Ag", "3f", 0.6035, 0, 0], ["Au", "3g", 0.391, 0, 0.5]], "relaxed_in": "r²SCAN", "starting_structure": "a calculated one from the Alexandria database"}, "ground_state": {"method": "r²SCAN", "program": "our DFT code", "energy_above_hull_meV_per_atom": 44, "magnetic_order": "none"}, "run_times": {"this_property": ["Our DFT code, r²SCAN single point with Bader charges (16 atoms, 324 k-points): 70 s on 4 vCPUs (Intel Xeon)."]}}